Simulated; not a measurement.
{"formula": "SrLu2O4", "space_group": "Pnma", "property": "phonon spectrum", "method": {"name": "harmonic phonons by finite displacements in r²SCAN", "program": "The DFT code for the forces and phonopy 4.13 for the interpolation, with our own scripts for the force constants and sums", "known_error": "In our tests of r²SCAN on insulators without moments, the highest optical frequency at Γ, without any longitudinal shift, was typically 1.3% from the measured one (91 crystals) and the entropy at 298 K 1.2% (62), with nine in ten within about 6 and 4%, but one soft polar mode was 30% too low."}, "notes": ["The force constants are from frozen waves at 8 distinct wavevectors, on a superlattice that is at least 6 Å across.", "The LO–TO splitting is from Born charges and ε∞ found by perturbation theory with r²SCAN.", "The optical frequencies at Γ are without the shift of the longitudinal modes.", "On a superlattice under 10 Å across the displacements may be off by 5% or more, since it has few of the long waves on which they rest.", "The sums over the modes are given whether or not the crystal survives to each temperature, and leave out anharmonicity and thermal expansion.", "An instability between the calculated wavevectors could be missed, as could a weak one to a uniform strain.", "The Debye temperature is that of a Debye spectrum with the same mean frequency, and can lie far from the usual one, which rests on the sound waves.", "The dispersion's lines are in the reciprocal axes of the conventional cell, and run from Γ up to the wave that doubles the primitive cell. A point with * is interpolated, which is least sure for the lowest branches, and can make a real mode imaginary. At ζ = 0 the longitudinal modes have their shift for that direction. On a superlattice under 10 Å across, a low mode with * can be off by half or more, as one was in our test of HfVGe.", "Wavevectors q are in the reciprocal axes of the conventional cell.", "The remaining notes are on the crystal's structure and ground state.", "The gap in r²SCAN is typically 20 to 30% too narrow, by our tests."], "caution": "The crystal's structure or ground state is in some doubt; see the notes after the results.", "structure": {"cell": {"a": 9.965, "b": 3.331, "c": 11.73}, "sites": [["Sr", "4c", 0.2462, 0.25, 0.1508], ["Lu", "4c", 0.0739, 0.25, 0.3883], ["Lu", "4c", 0.0786, 0.25, 0.8912], ["O", "4c", 0.0757, 0.25, 0.5762], ["O", "4c", 0.2902, 0.25, 0.8306], ["O", "4c", 0.3776, 0.25, 0.521], ["O", "4c", 0.4816, 0.25, 0.2832]], "relaxed_in": "r²SCAN", "starting_structure": "a calculated one from the Open Quantum Materials Database"}, "values": {"has_imaginary_modes": false, "highest_frequency_cm-1": 624, "optical_frequencies_at_gamma_cm-1": [58, 67, 70, 71, 75, 75, 77, 83, 84, 89, 94, 95, 95, 95, 101, 102, 107, 111, 111, 126, 127, 135, 147, 152, 159, 167, 170, 171, 187, 188, 190, 196, 198, 215, 224, 235, 246, 264, 276, 278, 278, 286, 296, 298, 299, 302, 302, 311, 338, 338, 342, 350, 356, 358, 360, 361, 383, 385, 386, 392, 400, 416, 422, 422, 424, 424, 434, 453, 453, 454, 484, 484, 498, 504, 551, 558, 568, 602, 606, 614, 621], "highest_longitudinal_frequency_at_gamma_cm-1": 624, "frequencies_at_zone_boundary_cm-1": {"q = (0, 0, 1/2)": [39, 39, 40, 40, 70, 70, 73, 73, 82, 82, 85, 85, 89, 89, 94, 94, 94, 94, 94, 94, 105, 105, 132, 132, 141, 141, 157, 157, 169, 169, 178, 178, 192, 192, 196, 196, 218, 218, 247, 247, 273, 273, 285, 285, 289, 289, 300, 300, 310, 310, 341, 341, 341, 341, 357, 357, 357, 357, 384, 384, 385, 385, 401, 401, 422, 422, 425, 425, 444, 444, 453, 453, 484, 484, 501, 501, 550, 550, 565, 565, 608, 608, 623, 623], "q = (1/2, 0, 0)": [44, 44, 45, 45, 67, 67, 75, 75, 80, 80, 84, 84, 86, 86, 92, 92, 98, 98, 103, 103, 108, 108, 127, 127, 140, 140, 150, 150, 168, 168, 183, 183, 190, 190, 202, 202, 216, 216, 240, 240, 268, 268, 287, 287, 288, 288, 298, 298, 316, 316, 335, 335, 354, 354, 358, 358, 364, 364, 384, 384, 395, 395, 409, 409, 416, 416, 422, 422, 424, 424, 450, 450, 484, 484, 500, 500, 554, 554, 568, 568, 605, 605, 617, 617], "q = (1/2, 0, 1/2)": [54, 54, 58, 58, 58, 58, 63, 63, 85, 85, 86, 86, 93, 93, 99, 99, 99, 99, 102, 102, 107, 107, 121, 121, 134, 134, 140, 140, 174, 174, 184, 184, 189, 189, 202, 202, 224, 224, 239, 239, 275, 275, 278, 278, 290, 290, 303, 303, 319, 319, 335, 335, 351, 351, 355, 355, 359, 359, 384, 384, 399, 399, 407, 407, 422, 422, 424, 424, 425, 425, 447, 447, 484, 484, 501, 501, 555, 555, 564, 564, 609, 609, 616, 616], "q = (0, 1/2, 0)": [88, 88, 92, 92, 97, 97, 98, 98, 113, 113, 116, 116, 121, 121, 128, 128, 137, 137, 140, 140, 153, 153, 157, 157, 174, 174, 188, 188, 192, 192, 204, 204, 210, 210, 217, 217, 220, 220, 236, 236, 272, 272, 283, 283, 318, 318, 318, 318, 345, 345, 347, 347, 356, 356, 377, 377, 379, 379, 398, 398, 402, 402, 411, 411, 422, 422, 423, 423, 445, 445, 453, 453, 461, 461, 470, 470, 538, 538, 545, 545, 556, 556, 558, 558], "q = (0, 1/2, 1/2)": [89, 89, 91, 91, 96, 96, 97, 97, 119, 119, 119, 119, 121, 121, 123, 123, 135, 135, 141, 141, 152, 152, 156, 156, 175, 175, 186, 186, 198, 198, 201, 201, 211, 211, 213, 213, 221, 221, 236, 236, 273, 273, 282, 282, 317, 317, 319, 319, 342, 342, 348, 348, 362, 362, 372, 372, 384, 384, 395, 395, 403, 403, 414, 414, 423, 423, 432, 432, 435, 435, 449, 449, 464, 464, 467, 467, 539, 539, 546, 546, 553, 553, 560, 560], "q = (1/2, 1/2, 0)": [90, 90, 90, 90, 98, 98, 98, 98, 112, 112, 112, 112, 127, 127, 127, 127, 140, 140, 140, 140, 156, 156, 156, 156, 178, 178, 178, 178, 195, 195, 195, 195, 216, 216, 216, 216, 229, 229, 229, 229, 277, 277, 277, 277, 325, 325, 325, 325, 345, 345, 345, 345, 357, 357, 357, 357, 392, 392, 392, 392, 413, 413, 413, 413, 420, 420, 420, 420, 449, 449, 449, 449, 463, 463, 463, 463, 542, 542, 542, 542, 557, 557, 557, 557], "q = (1/2, 1/2, 1/2)": [91, 91, 91, 91, 94, 94, 94, 94, 117, 117, 117, 117, 127, 127, 127, 127, 137, 137, 137, 137, 154, 154, 154, 154, 181, 181, 181, 181, 195, 195, 195, 195, 215, 215, 215, 215, 229, 229, 229, 229, 277, 277, 277, 277, 325, 325, 325, 325, 349, 349, 349, 349, 354, 354, 354, 354, 393, 393, 393, 393, 410, 410, 410, 410, 426, 426, 426, 426, 448, 448, 448, 448, 460, 460, 460, 460, 542, 542, 542, 542, 557, 557, 557, 557]}, "dispersion_cm-1": {"(ζ, 0, 0)": {"ζ = 0": [0, 0, 0, 58, 67, 71, 72, 75, 75, 77, 83, 83, 89, 94, 95, 95, 95, 101, 102, 107, 111, 111, 126, 127, 135, 147, 152, 167, 170, 171, 176, 187, 188, 190, 196, 198, 215, 224, 246, 246, 264, 276, 278, 280, 286, 296, 299, 301, 302, 311, 338, 338, 342, 350, 356, 358, 359, 361, 383, 385, 386, 392, 400, 416, 422, 422, 424, 424, 425, 434, 453, 454, 481, 485, 498, 504, 550, 558, 567, 568, 603, 606, 614, 621], "ζ = 1/4*": [23, 24, 41, 56, 63, 66, 72, 72, 76, 80, 84, 85, 90, 90, 94, 95, 99, 100, 101, 106, 111, 113, 118, 125, 141, 144, 152, 159, 167, 168, 182, 186, 188, 189, 200, 200, 211, 230, 231, 248, 265, 273, 281, 286, 286, 291, 297, 302, 309, 315, 335, 340, 348, 351, 357, 358, 359, 363, 383, 385, 394, 395, 397, 415, 419, 422, 422, 424, 424, 429, 450, 452, 482, 485, 499, 503, 551, 557, 567, 568, 604, 606, 615, 620], "ζ = 1/2": [44, 44, 45, 45, 67, 67, 75, 75, 80, 80, 84, 84, 86, 86, 92, 92, 98, 98, 103, 103, 108, 108, 127, 127, 140, 140, 150, 150, 168, 168, 183, 183, 190, 190, 202, 202, 216, 216, 240, 240, 268, 268, 287, 287, 288, 288, 298, 298, 316, 316, 335, 335, 354, 354, 358, 358, 364, 364, 384, 384, 395, 395, 409, 409, 416, 416, 422, 422, 424, 424, 450, 450, 484, 484, 500, 500, 554, 554, 568, 568, 605, 605, 617, 617]}, "(0, ζ, 0)": {"ζ = 0": [0, 0, 0, 58, 67, 69, 71, 75, 75, 77, 83, 83, 89, 94, 95, 95, 95, 101, 102, 107, 111, 111, 126, 127, 135, 147, 152, 159, 167, 170, 171, 187, 188, 190, 196, 198, 215, 224, 235, 246, 276, 278, 278, 286, 296, 298, 299, 301, 302, 311, 338, 338, 342, 350, 356, 358, 360, 361, 383, 385, 386, 392, 400, 415, 415, 422, 422, 424, 434, 453, 453, 454, 484, 485, 498, 504, 551, 558, 563, 568, 602, 606, 614, 621], "ζ = 1/4*": [64, 65, 79, 82, 88, 90, 92, 96, 101, 107, 113, 115, 118, 119, 123, 131, 134, 136, 140, 142, 152, 153, 153, 156, 157, 158, 160, 168, 170, 170, 171, 174, 182, 190, 193, 196, 211, 213, 235, 237, 277, 286, 289, 295, 301, 301, 330, 332, 348, 352, 353, 357, 363, 366, 368, 370, 373, 377, 379, 382, 390, 397, 405, 410, 418, 424, 432, 436, 436, 444, 456, 459, 459, 471, 481, 484, 528, 541, 541, 552, 570, 572, 574, 574], "ζ = 1/2": [88, 88, 92, 92, 97, 97, 98, 98, 113, 113, 116, 116, 121, 121, 128, 128, 137, 137, 140, 140, 153, 153, 157, 157, 174, 174, 188, 188, 192, 192, 204, 204, 210, 210, 217, 217, 220, 220, 236, 236, 272, 272, 283, 283, 318, 318, 318, 318, 345, 345, 347, 347, 356, 356, 377, 377, 379, 379, 398, 398, 402, 402, 411, 411, 422, 422, 423, 423, 445, 445, 453, 453, 461, 461, 470, 470, 538, 538, 545, 545, 556, 556, 558, 558]}, "(0, 0, ζ)": {"ζ = 0": [0, 0, 0, 58, 67, 69, 71, 75, 75, 77, 83, 83, 89, 94, 95, 95, 95, 101, 102, 107, 111, 111, 126, 130, 135, 147, 152, 159, 167, 171, 177, 187, 188, 190, 196, 198, 215, 224, 235, 246, 264, 276, 278, 286, 296, 298, 298, 301, 302, 311, 338, 338, 342, 350, 356, 358, 360, 361, 383, 383, 385, 389, 392, 400, 422, 422, 424, 425, 434, 453, 453, 454, 483, 484, 498, 504, 549, 551, 563, 568, 602, 614, 621, 624], "ζ = 1/4*": [20, 21, 38, 53, 56, 68, 74, 74, 81, 83, 84, 84, 88, 93, 94, 94, 95, 95, 102, 104, 106, 108, 125, 128, 142, 148, 149, 164, 165, 168, 179, 180, 189, 195, 195, 197, 215, 223, 240, 247, 266, 279, 281, 282, 293, 297, 299, 299, 305, 311, 339, 339, 342, 347, 351, 356, 358, 371, 375, 383, 385, 389, 399, 400, 421, 422, 424, 425, 437, 450, 453, 454, 483, 484, 499, 503, 549, 551, 564, 567, 604, 612, 621, 624], "ζ = 1/2": [39, 39, 40, 40, 70, 70, 73, 73, 82, 82, 85, 85, 89, 89, 94, 94, 94, 94, 94, 94, 105, 105, 132, 132, 141, 141, 157, 157, 169, 169, 178, 178, 192, 192, 196, 196, 218, 218, 247, 247, 273, 273, 285, 285, 289, 289, 300, 300, 310, 310, 341, 341, 341, 341, 357, 357, 357, 357, 384, 384, 385, 385, 401, 401, 422, 422, 425, 425, 444, 444, 453, 453, 484, 484, 501, 501, 550, 550, 565, 565, 608, 608, 623, 623]}}, "density_of_states": {"bin_width_cm-1": 40, "percent_of_modes": [0, 4, 15, 12, 11, 6, 2, 7, 9, 8, 9, 6, 2, 6, 3, 1]}, "mean_frequency_cm-1": 284, "mean_frequency_by_element_cm-1": {"Sr": 147, "Lu": 139, "O": 391}, "debye_temperature_of_the_mean_frequency_K": 545, "widest_gap_cm-1": 21, "branch_groups": [{"branches": 40, "range_cm-1": [0, 249], "kinetic_energy_percent": {"Lu": 57, "Sr": 30, "O": 13}}, {"branches": 36, "range_cm-1": [264, 504], "kinetic_energy_percent": {"O": 97}}, {"branches": 8, "range_cm-1": [525, 624], "kinetic_energy_percent": {"O": 98}}], "zero_point_energy_meV_per_atom": 52.9, "vibrational_free_energy_meV_per_atom": {"50 K": 53, "100 K": 50, "200 K": 39, "298 K": 18, "600 K": -83, "1000 K": -275}, "vibrational_entropy_J_per_K_mol_atoms": {"50 K": 1.8, "100 K": 6.6, "200 K": 16.1, "298 K": 23.8, "600 K": 39.6, "1000 K": 51.9}, "isochoric_heat_capacity_J_per_K_mol_atoms": {"50 K": 4.1, "100 K": 10.0, "200 K": 17.5, "298 K": 20.8, "600 K": 23.8, "1000 K": 24.5}, "isochoric_specific_heat_at_298_K_J_per_g_K": 0.291, "mean_on_site_force_constant_N_per_m": {"Sr": 126, "Lu": 249, "O": 155}, "rms_displacement_along_one_axis_at_298_K_Å": {"Sr": 0.076, "Lu": 0.062, "O": 0.076}, "rms_displacement_along_one_axis_at_0_K_Å": {"Sr": 0.038, "Lu": 0.029, "O": 0.055}, "rms_displacement_by_axis_at_298_K_Å": {"Sr": {"a": 0.076, "b": 0.073, "c": 0.078}, "Lu": {"a": 0.065, "b": 0.058, "c": 0.062}, "O": {"a": 0.08, "b": 0.071, "c": 0.077}}}, "ground_state": {"method": "r²SCAN", "program": "dft", "energy_above_hull_meV_per_atom": 0, "magnetic_order": "none"}, "notes_on_the_results": {"notes": ["The zone's boundary is listed only where a wave doubles the cell. The softest mode there has 71% of its kinetic energy on Lu, 17% on Sr and 11% on O, and moves the atoms mostly along a.", "The remaining notes are on the crystal's structure and ground state.", "Learned potentials relaxed some other structures of this formula and put them higher, and DFT didn't calculate them, so one may still be lower."]}, "run_times": {"this_property": ["r²SCAN single point (28 atoms, 32 k-points): 41 s on 4 vCPUs (AMD EPYC).", "r²SCAN single point, 114 runs: from 16 s (28 atoms, 32 k-points) to 58 s (56 atoms, 16 k-points) on 16 vCPUs, summing to 60 min.", "r²SCAN DFPT permittivity and Born charges with their ground state (28 atoms, 24 k-points, further k-points of its own for the field's response): 74 s on 16 vCPUs (AMD EPYC).", "phonopy, phonon spectrum and thermal properties from given force constants (28 atoms): 11 s on 4 vCPUs (Intel Xeon).", "phonopy, phonon density of states from given force constants (28 atoms): 2 s on 4 vCPUs (Intel Xeon).", "phonopy, phonon dispersion from given force constants (28 atoms): 2 s on 4 vCPUs (Intel Xeon).", "Together these used 16 vCPU-hours."]}}